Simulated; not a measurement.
{"formula": "RbLiHg2Cl6", "space_group": "R-3", "property": "refractive index and optical absorption", "method": {"name": "r²SCAN+rVV10 by independent particles, moved to HSE06's gap, without excitons, local fields, phonons or spin–orbit coupling", "program": "dft", "known_error": "In our tests on 54 crystals with direct gaps over 1.2 eV, it missed the refractive index measured below the gap by 3% on average, while Abbe numbers were about a quarter too high, and absorption near the edge was often only half the measured."}, "notes": ["If p, d or f levels of Hg form a band edge, spin–orbit coupling mixes them, which can brighten a weak or forbidden transition, though not one that parity forbids, and can shrink the spread between polarisations.", "The onsets share the error of HSE06's gap. In our tests on 150 semiconductors to which it gave 1 to 4 eV, HSE06 missed the measured gap by 0.3 eV on average, and was up to about 1 eV too narrow in ionic ones.", "The remaining notes are on the crystal's structure and ground state.", "The gap of a halide in r²SCAN+rVV10 is typically 25 to 35% too narrow, by our tests."], "structure": {"cell": {"a": 6.6, "c": 23.373}, "sites": [["Rb", "3a", 0, 0, 0], ["Li", "3b", 0, 0, 0.5], ["Hg", "6c", 0, 0, 0.1728], ["Cl", "18f", 0.0078, 0.3251, 0.5629]], "relaxed_in": "r²SCAN+rVV10", "starting_structure": "a calculated one from the Alexandria database"}, "values": {"refractive_index_at_long_wavelengths": 1.77, "electronic_permittivity": 3.12, "refractive_index_at_589_nm": 1.81, "refractive_index_at_589_nm_by_polarisation": {"across c": 1.82, "along c": 1.78}, "birefringence_at_long_wavelengths": 0.041, "birefringence_at_589_nm": 0.048, "abbe_number": 26, "onset_of_direct_absorption_at_1_per_μm_eV": 4.32, "onset_above_band_gap_eV": 0.44, "onset_of_direct_absorption_at_10_per_μm_eV": 4.78, "direct_absorption_at_589_nm_per_μm": 0, "efficiency_of_an_ideal_solar_cell_0.5_μm_thick_by_direct_absorption_percent": 0.0}, "ground_state": {"method": "r²SCAN+rVV10", "program": "dft", "energy_above_hull_meV_per_atom": 47, "magnetic_order": "none"}, "notes_on_the_results": {"notes": ["Every transition is moved up by 0.84 eV, which makes the least direct gap 3.90 eV, as in HSE06. That is also its band gap, to within 0.02 eV.", "The transition across r²SCAN+rVV10's least direct gap, at Γ, is forbidden or nearly so: its Kane energy 2|p|²/m is under 0.01 eV. The first transition at that point whose mean Kane energy is 1 eV or more lies 0.73 eV higher.", "Direct absorption that is under 1 per μm, but can still matter in a thick piece, begins at the least direct gap of 3.90 eV.", "Some polarisation reaches 1 per μm at 4.25 eV, and at 4.56 eV all of them do, a spread of 0.31 eV. By axis, it is first reached at 4.25 eV across c and 4.56 eV along c.", "Up to 11 eV, the mean ε₂, smoothed by 0.1 eV, has peaks of 2.0 at 5.4 eV, 6.2 at 6.1 eV, 2.6 at 7.1 eV and 2.9 at 8.5 eV.", "The remaining notes are on the crystal's structure and ground state.", "The crystal's relaxation began in space group P-1 with 10 atoms in the primitive cell, and ended within 0.03 Å of the higher symmetry of space group R-3."]}, "run_times": {"this_property": ["HSE06 single point with band energies (10 atoms, 3×3×3 k-mesh, bands at 10 k-points): 35 s on 16 vCPUs (Intel Xeon).", "r²SCAN+rVV10 single point with independent-particle optics (10 atoms, 80 k-points, 100 bands, k·p interpolation between the k-points): 34 s on 16 vCPUs (Intel Xeon).", "r²SCAN+rVV10 single point with independent-particle optics (10 atoms, 80 k-points, 1 k-point for the optics, 23 empty bands): 18 s on 16 vCPUs (Intel Xeon).", "Together these used 23 vCPU-minutes."]}}